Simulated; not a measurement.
{"formula": "Al4GeO8", "space_group": "C2/m", "property": "point defect", "of": {"defect": "Al on Ge's site"}, "method": {"name": "HSE06 supercell at one k-point, with the atoms held where r²SCAN left them after a search in PBEsol, and corrected for its size", "program": "VASP 6.6.1, with our DFT code for the band gap and the permittivities, and pydefect 0.10.1 for the correction", "known_error": "This sort of defect wasn't checked systematically, but donors' levels deeper than 0.1 eV were 0.3 eV from measured ones on average, and anion vacancies' 0.5 eV; it binds localised holes less deeply than our study in r²SCAN, by up to 2 eV in the widest gaps."}, "notes": ["Charges from +1 to −1 were calculated, in a supercell of 104 atoms whose images lie 10.8 Å apart. There, at one mean-value k-point, away from Γ, VASP relaxed nine defect structures with PBEsol, and then, with r²SCAN, the best at each charge that the defect held. A relaxation stops, often at its first step in the second functional, once it is predicted to gain under 4 meV more in the first or 8 meV in the second, and that gain is counted. One that runs out of steps may have up to 50 meV left. The size correction (after Kumagai and Oba) uses a static permittivity of 7.5 to 9.0 by axis.", "Only the nearest neighbours are listed, so longer bonds may be left out.", "The remaining notes are on the crystal's structure and ground state.", "The gap in r²SCAN is typically 20 to 30% too narrow, by our tests."], "caution": "Some of these results are doubtful; see the notes after them.", "structure": {"cell": {"a": 11.731, "b": 2.911, "c": 9.144, "beta": 124.61}, "sites": [["Al", "4i", 0.2396, 0, 0.6357], ["Al", "4i", 0.4622, 0, 0.2856], ["Ge", "2a", 0, 0, 0], ["O", "4i", 0.1072, 0, 0.69], ["O", "4i", 0.1651, 0, 0.2205], ["O", "4i", 0.3557, 0, 0.5403], ["O", "4i", 0.4386, 0, 0.0773]], "relaxed_in": "r²SCAN", "starting_structure": "a calculated one, made by putting other elements into a structure from the Materials Project or the Crystallography Open Database and relaxing it with the learned potential PET-OMat"}, "values": {"host_band_gap_eV": 5.95, "stable_charges": [0, -1], "further_charges_may_be_stable": true, "transition_levels": [{"charges": "0/-1", "above_valence_band_eV": 1.08, "below_conduction_band_eV": 4.87}]}, "ground_state": {"method": "r²SCAN", "program": "our DFT code", "energy_above_hull_meV_per_atom": 16, "magnetic_order": "none"}, "notes_on_the_results": {"notes": ["VASP then ran HSE06 on two of the defect's structures and on the perfect cell, with the atoms held. Those are the states that were stable in r²SCAN or might become so, and the hybrid hasn't tested any other charge. The valence-band top is the perfect cell's highest level, moved by r²SCAN's step from its k-point to the true top, and the gap of 5.9 eV is HSE06's by our DFT code.", "As the Fermi level rises through the gap, the defect's charge goes from 0 to −1. (0/−1) lies 1.08 eV above the valence-band top and 4.87 eV below the conduction-band bottom. No positive state was found to be stable in the gap (but no starting structure put a second hole into the first one's distortion).", "Counting from the valence-band top, the study from r²SCAN's energies, in the same gap, has (0/−1) at 1.94 eV. That study's energy at a charge of 0 isn't plain r²SCAN's, whose self-interaction tends to spread a carrier. The trapped hole's energy is taken from its orbital, as calculated in the same structure without that carrier.", "At a charge of −1, it has 6 O at 1.84 to 1.93 Å, where Ge had 6 O at 1.84 to 1.93 Å. At a charge of 0, with one unpaired electron and 76% of the atoms' spin on one O, it has 6 O at 1.78 to 1.96 Å, where Ge had 6 O at 1.84 to 1.93 Å.", "With self-interaction taken out, the study in r²SCAN traps a hole 1.94 eV from the valence-band top, at a charge of 0. Methods can differ by half an eV or more on such a carrier, even on one structure.", "HSE06 often makes so wide a gap too narrow, by a few tenths of an eV or, in the widest, by over 2 eV, so levels may lie further from one edge or both than is given, and one just inside the true gap may be missed."]}, "run_times": {"this_property": ["Our DFT code, r²SCAN single point (13 atoms, 80 k-points): 5 s on 4 vCPUs (Intel Xeon).", "Our DFT code, HSE06 single point with band energies (13 atoms, 48 k-points, bands at 1 k-point): 23 s on 16 vCPUs (Intel Xeon).", "Our DFT code, r²SCAN single point with band energies (13 atoms, 144 k-points, bands at 4 k-points): 9 s on 4 vCPUs (Intel Xeon Platinum 8488C).", "Our DFT code, r²SCAN DFPT Γ-point phonons, permittivity and Born charges with their ground state (13 atoms, 80 k-points, further k-points of its own for the field's response): 13 s on 16 vCPUs (AMD EPYC).", "pydefect, finite-size charge corrections, 15 runs: 2 to 3 s each on 4 vCPUs, summing to 35 s.", "Its runs, timed or not, include those on the perfect crystal, and the semilocal search for the defect's structures."]}}